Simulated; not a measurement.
{"material": "amorphous Si₉₃Al₇ oxynitride with 91% N", "nominal_atomic_percent": {"Al": 2.98, "N": 52.29, "O": 5.17, "Si": 39.57}, "how_its_cells_were_made": "The learned potential PET-MAD-S 1.6 cooled 6 melts of about 101 atoms (starting temperature 3700 to 4200 K) at 82 to 93 K/ps, with its pressure corrected to DFT's, to 45% of their starting temperature, and then to 300 K in a few ps. VASP, in r²SCAN+rVV10 without spin, then relaxed each glass's atoms and volume at 0 K. Springs kept the hot anions from pairing. So fast a quench leaves more disorder than a real glass has, and the composition may really crystallise or unmix.", "cell": "Number 5 of 6. One cell's values scatter about the glass's.", "atoms_in_the_cell": {"Al": 3, "N": 53, "O": 5, "Si": 40}, "structure": {"method": "A learned potential's quench, last relaxed in r²SCAN+rVV10 by our DFT code.", "cubic_cell_side_angstrom": 10.315, "positions_angstrom": {"Al": [[0.12, 5.07, 10.28], [3.78, 5.6, 3.77], [0.96, 2.16, 9.54]], "N": [[2.05, 1.63, 5.17], [3.86, 9.44, 10.01], [0.51, 0.62, 3.09], [10.02, 6.21, 8.92], [9.34, 8.92, 5.31], [4.39, 4.25, 1.0], [1.65, 0.9, 0.41], [2.94, 0.43, 2.88], [7.0, 10.2, 0.0], [3.81, 6.57, 9.56], [5.38, 9.52, 3.07], [9.33, 8.68, 0.54], [7.92, 8.74, 2.67], [0.21, 6.57, 5.94], [2.45, 5.31, 7.38], [1.75, 4.01, 10.12], [0.21, 7.5, 3.09], [5.11, 1.43, 9.1], [0.62, 0.12, 7.13], [9.29, 4.03, 1.04], [9.38, 2.21, 9.33], [8.58, 5.24, 3.84], [3.85, 3.8, 4.33], [1.65, 8.98, 4.85], [7.86, 5.83, 7.06], [2.03, 2.97, 2.44], [4.37, 8.76, 5.41], [9.46, 8.27, 7.84], [2.83, 6.51, 5.0], [2.57, 8.23, 1.4], [6.7, 4.29, 2.51], [7.06, 2.98, 7.73], [6.35, 5.52, 9.58], [5.19, 1.69, 1.66], [5.8, 6.63, 4.01], [8.08, 6.44, 1.38], [2.61, 5.66, 2.31], [1.25, 8.84, 9.38], [8.1, 0.19, 7.72], [5.11, 1.26, 4.46], [2.99, 0.24, 7.65], [2.58, 7.95, 7.24], [5.57, 7.5, 1.18], [8.13, 0.81, 4.3], [6.89, 2.77, 0.27], [8.75, 1.19, 1.58], [4.3, 4.01, 8.64], [1.69, 2.64, 7.92], [7.13, 7.79, 9.08], [6.75, 8.92, 5.32], [5.21, 6.7, 7.07], [6.39, 4.04, 5.31], [1.11, 4.28, 4.87]], "O": [[9.07, 3.69, 6.08], [9.62, 2.91, 3.57], [0.45, 6.52, 0.95], [5.59, 9.52, 7.93], [4.65, 2.44, 6.66]], "Si": [[9.24, 7.62, 1.91], [2.24, 3.13, 4.22], [5.44, 9.92, 4.79], [2.55, 3.98, 8.44], [1.72, 1.32, 2.04], [6.82, 5.1, 4.03], [6.01, 1.28, 0.21], [7.02, 9.46, 8.72], [8.29, 9.91, 1.13], [7.58, 4.17, 6.56], [5.04, 2.86, 5.14], [8.58, 2.58, 0.53], [5.32, 2.77, 8.08], [5.75, 3.33, 1.49], [4.59, 0.7, 2.87], [8.3, 4.89, 2.1], [9.71, 4.12, 4.61], [1.58, 6.99, 2.06], [6.87, 6.85, 0.22], [8.07, 9.5, 4.38], [6.15, 8.08, 2.69], [4.73, 5.1, 9.86], [3.51, 6.65, 7.83], [6.6, 6.45, 8.1], [10.12, 7.93, 9.42], [1.78, 0.21, 4.15], [2.88, 8.1, 5.55], [1.88, 1.34, 6.86], [2.2, 9.56, 0.28], [9.47, 6.61, 7.35], [0.25, 7.92, 4.77], [4.01, 7.87, 0.41], [8.23, 1.82, 8.19], [9.27, 1.35, 3.26], [9.43, 9.65, 6.89], [4.33, 10.31, 8.6], [5.61, 7.6, 5.6], [1.65, 5.59, 5.86], [2.66, 4.19, 1.39], [1.79, 9.32, 7.85]]}}, "density": {"method": "The volume that VASP's r²SCAN+rVV10 gave after the learned potential's quench.", "known_error": "It was 4% from the measured density (root mean square) in 45 oxide glasses and dense films.", "g_per_cm3": 3.07}, "thermal_conductivity": {"method": "Calculated by the harmonic theory of Allen and Feldman, in r²SCAN+rVV10 without spin, by our plane-wave PAW DFT code. That relaxed the cell's atoms again at its volume, to 0.003 eV/Å, and found its force constants by perturbation theory, at 500 eV and Γ. They were interpolated to 4×4×4 wavevectors, with the long-ranged forces of the Born charges. A mode's diffusivity sums its couplings to the others by the heat flux, and we gave that sum's delta function a Gaussian's standard deviation of 1.8 meV, which is four spacings of the lower half of the modes. The modes have Bose–Einstein statistics, and the structure is frozen at every temperature. Anharmonicity, the long free paths of sound waves, any electrons' heat and a film's interfaces are left out.", "known_error": "It usually reads low, and it failed its check on films. For about 55 bulk oxide glasses at room temperature, it gave a median 0.8 of the measured value, and 0.65 to 1.1 for eight in ten. About a quarter of those were measured as diffusivities, which we multiplied by our own heat capacities. For 19 oxide and nitride films the median was 0.8 too, but that range was 0.5 to 1.6, and it predicted the changes between one laboratory's films no better than assuming none. In–Zn and In–Ga–Zn oxides read 0.45 to 0.75, and no oxide of Hf or Zr could be checked. Other temperatures are nearly unchecked, and the cold values can be much lower still, as Si₃N₄'s was at 100 K.", "cautions": ["Some of these results are doubtful; see the notes after them."], "at_300_k_w_per_m_k": 1.53, "along_x_y_and_z_at_300_k_w_per_m_k": [1.47, 1.6, 1.52], "by_temperature_w_per_m_k": {"100 K": 0.537, "150 K": 0.894, "200 K": 1.17, "250 K": 1.38, "300 K": 1.53, "400 K": 1.73, "500 K": 1.86, "600 K": 1.93}, "notes_on_the_results": {"cautions": ["In this cell, halving or doubling the Gaussian changes the value at 100 K by 21%."]}}, "dielectric_response": {"method": "Perturbation theory in r²SCAN+rVV10 by our DFT code, on a shifted 2×2×2 mesh, with the ions' part from the harmonic modes at Γ. One soft mode can dominate that part in a cell.", "known_error": "These weren't themselves checked against measurements. In 356 oxide cells both constants were a median 2% above those of a method in VASP, whose static constant erred by about 25% against measured oxides. That one was 1.6 to 1.8 times too high for five of nine films with much La or Zr, and only 0.4 to 0.6 of the four highest measured constants, those of Nb₂O₅, SrTa₂O₆, LaLuO₃ and a bismuth borate.", "electronic_dielectric_constant": 4.04, "static_dielectric_constant": 8.49, "mean_born_charges_e": {"Al": 2.89, "N": -2.45, "O": -2.09, "Si": 3.29}}, "run_times": ["r²SCAN+rVV10 relaxation, perturbation theory with a field and Allen–Feldman sums in our DFT code (101 atoms): 330 s on 16 vCPUs (AMD EPYC)."]}